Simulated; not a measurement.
{"formula": "Zn4Te3Se", "space_group": "P-43m", "property": "point defect", "of": {"defect": "Co on Zn's site"}, "method": {"name": "HSE06 supercell at one k-point, with the atoms held where r²SCAN+rVV10 left them after a search in PBEsol, and corrected for its size", "program": "VASP 6.6.1, with our DFT code for the band gap and the permittivities, and pydefect 0.10.1 for the correction", "known_error": "Twelve levels of V to Ni in five semiconductors, none an oxide or halide, lay 0.2 eV too near the valence band on average and up to 0.75."}, "notes": ["Charges from +3 to −3 were calculated, in a supercell of 48 atoms whose images lie 10.3 Å apart. There, at one mean-value k-point, away from Γ, VASP relaxed 35 defect structures with PBEsol, and then, with r²SCAN+rVV10, the best at each charge that the defect held. A relaxation stops, often at its first step in the second functional, once it is predicted to gain under 4 meV more in the first or 8 meV in the second, and that gain is counted. One that runs out of steps may have up to 50 meV left. The size correction (after Kumagai and Oba) uses a static permittivity of 10.2.", "Where Co has a partly filled d or f shell, its levels are less sure, since its structures and spins are r²SCAN's, and a hybrid too can misplace such a shell.", "Only the nearest neighbours are listed, so longer bonds may be left out.", "The remaining notes are on the crystal's structure and ground state.", "The gap in r²SCAN+rVV10 is typically 20 to 30% too narrow, by our tests.", "With spin–orbit coupling a gap in r²SCAN+rVV10 is usually too narrow, so it needn't be nearer the real one than the gap without."], "values": {"host_band_gap_eV": 2.08, "stable_charges": [0, -1], "transition_levels": [{"charges": "0/-1", "above_valence_band_eV": 1.63, "below_conduction_band_eV": 0.45}]}, "structure": {"cell": {"a": 5.974}, "sites": [["Zn", "4e", 0.2406, 0.2406, 0.2406], ["Te", "3c", 0, 0.5, 0.5], ["Se", "1a", 0, 0, 0]], "relaxed_in": "r²SCAN+rVV10", "starting_structure": "an ordered model of a disordered alloy, made by putting other elements into a structure from the Materials Project or the Crystallography Open Database and relaxing it with the learned potential PET-OMat"}, "ground_state": {"method": "r²SCAN+rVV10", "program": "our DFT code", "energy_above_hull_meV_per_atom": 18, "magnetic_order": "none"}, "notes_on_the_results": {"notes": ["VASP then ran HSE06 on two of the defect's structures and on the perfect cell, with the atoms held. Those are the states that were stable in r²SCAN or might become so, and the hybrid hasn't tested any other charge. The valence-band top is the perfect cell's highest level, moved by r²SCAN's step from its k-point to the true top, and the gap of 2.1 eV is HSE06's by our DFT code. These values leave out spin–orbit coupling, which narrows the ground state's gap by 0.24 eV.", "As the Fermi level rises through the gap, the defect's charge goes from 0 to −1. (0/−1) lies 1.63 eV above the valence-band top and 0.45 eV below the conduction-band bottom. No positive state was found to be stable in the gap.", "Counting from the valence-band top, the study from r²SCAN+rVV10's energies, in the same gap, has (0/−1) at 1.40 eV.", "At a charge of 0, with three unpaired electrons and 93% of the atoms' spin on one Co, it has 1 Se at 2.43 Å and 3 Te at 2.60 Å, where Zn had 1 Se at 2.49 Å and 3 Te at 2.62 Å. At a charge of −1, with two unpaired electrons and 98% of the atoms' spin on one Co, it has 1 Se at 2.40 Å and 3 Te at 2.59 Å, where Zn had 1 Se at 2.49 Å and 3 Te at 2.62 Å."]}, "run_times": {"this_property": ["Our DFT code, r²SCAN single point, 2 runs (8 atoms): 5 s (54 k-points) and 8 s (256 k-points) on 4 vCPUs (AMD EPYC 9R45).", "Our DFT code, r²SCAN single point with band energies, 3 runs (8 atoms): from 6 s (5×5×5 k-mesh, bands at 4 k-points) to 14 s (54 k-points, bands at 19 k-points) on 4 vCPUs, summing to 33 s.", "Our DFT code, HSE06 single point with band energies (8 atoms, 54 k-points, bands at 1 k-point): 15 s on 16 vCPUs (AMD EPYC).", "Our DFT code, r²SCAN DFPT Γ-point phonons, permittivity and Born charges with their ground state (8 atoms, 5×5×5 k-mesh, 5×5×5 k-mesh for the density and further k-points of its own for the field's response): 30 s on 16 vCPUs (AMD EPYC).", "pydefect, finite-size charge corrections, 42 runs: 2 to 4 s each on 4 vCPUs, summing to 98 s.", "Its runs, timed or not, include those on the perfect crystal, and the semilocal search for the defect's structures."]}}